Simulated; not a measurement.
{"formula": "Sc5Ge2", "space_group": "C2/c", "property": "magnetic ground state among collinear orders", "method": {"name": "r²SCAN", "program": "dft", "known_error": "On metals with no moment on V to Ni or in an f shell in our tests, it told rightly whether a magnet has a net moment or is an antiferromagnet in 4 of 7, gave moments to 7 of 18 that have no magnetic order, and made weak magnets' moments several times too large. Its competing phases and elements may have used one too. Put on one zero, their energies agreed within 0.13 meV per atom in nine of ten, but about one magnetic run in fifty ended in another state."}, "notes": ["The moments are spins alone, and a site's is that within a sphere whose radius is about 0.4 of its atom's shortest bond.", "A label such as Sc1 counts that element's sites, in the structure's order."], "caution": "Some of these results are doubtful; see the notes after them.", "values": {"magnetic_order": "antiferromagnetic", "kind_of_order_is_decided_in_this_method": false, "net_moment_μB_per_formula_unit": 0.0, "site_moments_μB": {"Sc1": [0.06, -0.06], "Sc2": [0.16, -0.16], "Sc3": [0.3, -0.3, 0.05, -0.05]}, "list_of_orders": [{"order": "spins opposed in all of the Sc2–Sc3 pairs at 3.36 Å and none of the Sc2–Sc2 pairs at 3.39 Å (0.2 μB on only half of the Sc)", "energy_meV_per_magnetic_atom": -2.1}, {"order": "parallel spins (0.2 μB on only half of the Sc)", "energy_meV_per_magnetic_atom": 0}, {"order": "parallel spins (0.2 μB on only 1/4 of the Sc)", "energy_meV_per_magnetic_atom": 1.9}]}, "structure": {"cell": {"a": 14.504, "b": 5.775, "c": 7.338, "beta": 97.35}, "sites": [["Sc", "4e", 0, 0.1289, 0.25], ["Sc", "8f", 0.0932, 0.3725, 0.9226], ["Sc", "8f", 0.2238, 0.0782, 0.3211], ["Ge", "8f", 0.1041, 0.1845, 0.582]], "relaxed_in": "r²SCAN", "starting_structure": "a calculated one from the Alexandria database"}, "ground_state": {"method": "r²SCAN", "program": "dft", "energy_above_hull_meV_per_atom": 59}, "notes_on_the_results": {"notes": ["By their coarse meshes of k-points, the list's energies can be several meV off.", "The magnetic order is undecided, since the lowest states are too close to rank with confidence. One of them has a net moment of 1.2 μB per formula unit, and the values are for another. Spins are parallel out to 3.30 Å, and opposed in all of the Sc2–Sc3 pairs at 3.36 Å and in none at 3.40 Å. DFT often gives a metal weak moments that the real one lacks, so this one's may not be real.", "This is the lowest state found from 12 collinear starts. The list's distances and energies, per magnetic atom, are from rougher runs with fewer k-points, on the structure relaxed from parallel spins. The order that ends lowest has all of Sc2–Sc3 at 3.36 Å, half of Sc2–Sc2 at 3.39 Å and none of Sc2–Sc3 at 3.40 Å opposed. With the two compared states relaxed and with the full k-points, this state lies 3.2 meV per magnetic atom below parallel spins. The list leaves out further states, from +3.8 up. The atoms that count as magnetic here are 3/5 of the Sc.", "In its magnetic order, a distortion strains the crystal by up to 0.6% and shifts atoms by up to 0.05 Å, which is averaged out in the structure that is given."]}}